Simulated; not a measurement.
{"formula": "La6GeSi2", "space_group": "Immm", "property": "Bader charges", "method": {"name": "r²SCAN, with Bader's analysis of the density", "program": "our DFT code", "known_error": "In our tests on over 100 crystals, our DFT code's and VASP's mean charges of an element differed by 0.01 e in the median, and by about 0.3 e at most, in perchlorates, where our DFT code's match a calculation with all the electrons."}, "notes": ["Sites are numbered by element in the order of the structure's list, and are given only where an element's atoms differ by 0.05 e or more.", "A Bader charge is not an oxidation state: in a salt it's usually smaller, and in an alloy it also counts how the atoms share the space.", "Our own script averages the atoms' charges, and gives any maximum of the density on a bond between two like atoms of a non-metal or metalloid to those atoms.", "Electrons between the atoms, as in an electride, count as an atom's unless the density has a maximum there."], "caution": "The crystal's structure or ground state is in some doubt; see the notes after the results.", "structure": {"cell": {"a": 9.788, "b": 10.279, "c": 10.678}, "sites": [["La", "8l", 0, 0.1994, 0.2425], ["La", "8m", 0.2854, 0, 0.3225], ["La", "8n", 0.2652, 0.1822, 0], ["Ge", "2a", 0, 0, 0], ["Ge", "2c", 0.5, 0.5, 0], ["Si", "4g", 0, 0.3805, 0], ["Si", "4j", 0.5, 0, 0.1112]], "relaxed_in": "r²SCAN", "starting_structure": "a calculated one from the Alexandria database"}, "values": {"mean_charges_e": {"La": 0.85, "Ge": -2.01, "Si": -1.55}, "charges_of_unlike_sites_e": {"La1": 0.71, "La2": 0.92, "La3": 0.92, "Ge1": -1.96, "Ge2": -2.05}, "mean_basin_volumes_Å3": {"La": 29.0, "Ge": 38.2, "Si": 28.2}}, "ground_state": {"method": "r²SCAN", "program": "our DFT code", "energy_above_hull_meV_per_atom": 55, "magnetic_order": "ferromagnetic", "kind_of_order_is_decided_in_this_method": false}, "notes_on_the_results": {"notes": ["The remaining notes are on the crystal's structure and ground state.", "The magnetic order is undecided, since the lowest states are too close to rank with confidence. DFT often gives a metal weak moments that the real one lacks, so this one's may not be real."]}, "run_times": {"this_property": ["Our DFT code, r²SCAN single point with Bader charges (18 atoms, 192 k-points, spin-polarised): 94 s on 16 vCPUs (AMD EPYC)."]}}